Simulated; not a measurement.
{"formula": "Ag2GaAlTe4", "space_group": "I-4", "property": "vacancy", "of": {"defect": "Te vacancy", "charge": 0}, "method": {"name": "r²SCAN+rVV10 supercell, relaxed in a fixed cell", "program": "dft", "known_error": "In 25 pure metals the vacancy's energy was 0.3 eV from the measured one on average and up to 1.1 eV off, and five vacancies other than O's in compounds with a gap were 0.2 to 1.1 eV too low; no alloy or metallic compound was checked, and of magnetic compounds only two oxides, whose O vacancies were 0.3 and 0.9 eV too high."}, "notes": ["It is in a supercell of 64 atoms that repeats every 12.7 Å.", "In the compound the chemical potential of Te is at most its element's, and wherever it is lower, the vacancy costs less by as much.", "Only the neutral defect was calculated, though in a crystal with a gap a charged one may cost less.", "The values leave out spin–orbit coupling.", "The remaining notes are on the crystal's structure and ground state.", "r²SCAN+rVV10 puts Cu's and Ag's filled d levels too high, so such a compound's gap is typically 0.6 to 1.1 eV too narrow, and can close.", "With spin–orbit coupling a gap in r²SCAN+rVV10 is usually too narrow, so it needn't be nearer the real one than the gap without."], "values": {"formation_energy_with_its_atom_put_in_its_element_eV": 2.59, "the_same_with_no_atom_moved_eV": 3.76, "element_as": "trigonal Te (space group P3_121)", "change_of_net_moment_muB": 0.0}, "structure": {"cell": {"a": 6.339, "c": 12.021}, "sites": [["Ag", "2a", 0, 0, 0], ["Ag", "2c", 0, 0.5, 0.25], ["Ga", "2b", 0, 0, 0.5], ["Al", "2d", 0, 0.5, 0.75], ["Te", "8g", 0.2305, 0.25, 0.6254]], "relaxed_in": "r²SCAN+rVV10", "starting_structure": "a calculated one from the Open Quantum Materials Database"}, "ground_state": {"method": "r²SCAN+rVV10", "program": "dft", "energy_above_hull_meV_per_atom": 1, "magnetic_order": "none"}, "notes_on_the_results": {"notes": ["Relaxing moves the nearest atoms: 1 Al by 0.33 Å inwards; 1 Ga by 0.41 Å inwards; 2 Ag by 1.31 Å inwards on average. The distances that shorten by 0.4 Å or more, to under 3.6 Å, are 1 Ag–Ag from 4.37 to 2.70 Å, 1 Ag–Al from 4.48 to 2.80 Å, 1 Ag–Ga from 4.48 to 2.83 Å, 1 Ag–Ga from 4.37 to 2.94 Å and 1 Ag–Al from 4.37 to 3.08 Å.", "The crystal's gap in r²SCAN+rVV10 is 1.19 eV, and the vacancy leaves 2.0 empty states in it, about 0.5 eV above the valence band. Its filled levels lie in the valence band or near it, so any electrons that it frees lie that low, which doesn't rule out a deep donor.", "A learned potential (PET-OMat) gave DFT its first guess. It also pushed the atoms around this vacancy to look for other minima, and the lowest that it reached in that way led DFT to the form that counts. Such a search can miss a still lower one. Also relaxed: the same site from its first guess, 0.20 eV higher (its largest move is Ga's 0.91 Å and its shortest new contact is Al–Ga at 2.87 Å)."]}, "run_times": {"this_property": ["The learned potential PET-OMat, relaxations of a supercell with a vacancy (63 atoms, 1 defect position): 52 s on 16 vCPUs (AMD EPYC).", "r²SCAN+rVV10 relaxation in a fixed cell, 4 runs (9 k-points): from 71 s (64 atoms, 5 steps) to 2.5 min (63 atoms, 9 steps) on 16 vCPUs (AMD EPYC), summing to 6.9 min.", "r²SCAN+rVV10 single point, 8 runs (63 atoms): from 42 s (9 k-points) to 2.2 min (9 k-points, spin-polarised) on 16 vCPUs (AMD EPYC), summing to 13 min.", "r²SCAN+rVV10 single point, 2 runs (8 atoms): 11 s (72 k-points) and 15 s (128 k-points) on 4 vCPUs (AMD EPYC).", "Together these used 5.5 vCPU-hours.", "Its runs, timed or not, include those on the perfect crystal, but not any shared ones behind its element's energy."]}}